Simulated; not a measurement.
{"formula": "KAu2SbS4", "space_group": "I222", "property": "Mössbauer parameters", "of": {"nucleus": "121Sb"}, "method": {"name": "r²SCAN+rVV10", "program": "dft", "known_error": "In our tests its isomer shifts missed 16 measured ones by 0.5 mm/s on average, and its quadrupole couplings missed 83 measured ones of various elements, three of them Sb's, by 10% in the median."}, "notes": ["The parameters are for atoms at rest. Velocities are for the γ ray of 37.13 keV. The coupling is eQVzz, for the ground level's tabulated quadrupole moment Q of −543 mb (Stone, IAEA, INDC(NDS)-0833, 2021).", "The isomer shift is against InSb, from the density at the nucleus by a straight line that is fitted to the measured shifts of 16 sites. In our tests that line put InSb itself at +0.47 mm/s, and not at zero. How well it ranks similar crystals hasn't been tested.", "Spin–orbit coupling is left out, which can move the gradients at and beside Au and Sb. In our tests it moved some heavy elements' by next to nothing, and Bi's in Bi₂Se₃ by over half.", "Where the asymmetry is near 1, the signs and Vzz's axis say little.", "The remaining notes are on the crystal's structure and ground state.", "Without spin–orbit coupling, a narrow gap in r²SCAN+rVV10 of a compound of Sb, Te, Hg or Tl can be too wide as well as too narrow."], "structure": {"cell": {"a": 6.398, "b": 8.044, "c": 8.287}, "sites": [["K", "2a", 0, 0, 0], ["Au", "4j", 0, 0.5, 0.1799], ["Sb", "2c", 0, 0, 0.5], ["S", "8k", 0.2091, 0.1712, 0.3297]], "relaxed_in": "r²SCAN+rVV10", "starting_structure": "a calculated one from the Alexandria database"}, "values": {"sites": {"Sb": {"isomer_shift_mm_per_s": 1.29, "quadrupole_coupling_mm_per_s": -0.48, "Vzz_1e21_V_per_m2": 1.1, "asymmetry": 0.85, "Vzz_axis": "along a"}}}, "ground_state": {"method": "r²SCAN+rVV10", "program": "dft", "energy_above_hull_meV_per_atom": 68, "magnetic_order": "none"}, "notes_on_the_results": {"notes": ["By Löwdin's projections, Sb's valence shell holds 1.41 s and 2.47 p electrons, of which the p orbital along the axis of Vzz holds 0.83 electrons, and the two across it 0.82 each on average. These counts move charge from anions to cations, so they compare only between sites with like neighbours, and to about 0.03 electron. In our tests an imbalance of under 0.2 electron followed the gradient poorly. In a few test crystals an s electron was worth about −19 mm/s of shift, and a p electron +1."]}, "run_times": {"this_property": ["r²SCAN+rVV10 single point with electric field gradients (8 atoms, 192 k-points): 20 s on 4 vCPUs (Intel Xeon).", "r²SCAN+rVV10 single point (8 atoms, 192 k-points): 25 s on 4 vCPUs (Intel Xeon).", "Together these used 3.0 vCPU-minutes."]}}